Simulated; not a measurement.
{"material": "amorphous SiO₂/largely crystalline HfO₂ with an oxide layer of 50% Ag and 50% Ge", "family": "dipole layers between amorphous silica and largely crystalline hafnia", "design": {"dopant": "Ag", "codopant": "Ge", "share": 50}, "added_cations_1e14_per_cm2": {"Ag": 3.63, "Ge": 3.63}, "method": "Learned potentials made this structure. NEP89 quenched the two films, and PET-MAD relaxed them, and then, with every mass set to 25 u, melted the middle of the stack at 5000 K, held it at 3200 K for 4.5 ps, cooled it to 1400 K in 9 ps and then to 100 K, and relaxed it. r²SCAN at 500 eV (PAW, Γ point, dipole correction) then relaxed it for up to 12 steps, towards 0.12 eV/Å. Atoms tagged 0 stayed where the potentials put them, and those tagged 2 moved as one body. The undoped stacks' and crystalline oxides' values were calculated beforehand in the DFT code, with the same PAW files. A threshold shift is the vacuum step of a blank, which is the same stack with a layer of HfO₂, less this stack's.", "check_against_measurements": "This method missed its check: for six elements, differences between mean shifts were 0.32 V off, where 0.25 was allowed and predicting no change gives 0.44. That supports a large change's direction, and not its size. The other quantities are unchecked. No measured shift was compared for Ag. No measured shift was compared for Ge.", "limits": "There is no silicon channel, gate metal or fixed charge, and the layer was put at the interface by hand. The potentials have no explicit long-range electrostatics. PET-MAD's energies favour large dipoles more than r²SCAN's do, so it probably exaggerates differences between layers. The slab's free faces can set its gap. The melt's height is fixed by an assumed volume for each oxide, which the added thickness mostly repeats.", "note": "This is one small glass. Its step scatters from glass to glass by 0.6 to 1.2 V, depending on the layer, so only the mean of many is a prediction. A state's shares are as the DFT code divides it among the atoms, and another division would give other shares.", "zero_of_the_shifts": "The blank only adds HfO₂ to HfO₂, which should shift nothing, yet its vacuum step lies 0.26 ± 0.05 V from that of the stack with no layer, for an unknown cause. So the zero of these shifts is unsure by about that much, and those from the blank were mostly more negative than the measured ones.", "threshold_shift_of_all_cells_V": {"mean": -0.768, "standard_error": 0.079, "cells": 123, "mean_from_the_stack_with_no_layer": -0.512}, "r2SCAN": {"vacuum_step_hafnia_less_silica_eV": -2.272, "slab_gap_eV": 1.729, "highest_filled_state_shares": {"O": 0.96, "Si": 0.04, "Hf": 0.0, "Ag": 0.0, "Ge": 0.0}, "lowest_empty_state_shares": {"O": 0.41, "Si": 0.01, "Hf": 0.03, "Ag": 0.5, "Ge": 0.04}, "threshold_shift_V": 1.505, "largest_force_left_eV_per_angstrom": 0.495, "dopants": {"Ag": {"effective_coordination_number": 3.7, "oxygen_bond_angstrom": 2.386, "share_of_its_oxygens_on_Si": 0.38, "share_of_its_oxygens_on_Hf": 0.75}, "Ge": {"effective_coordination_number": 4.38, "oxygen_bond_angstrom": 1.78, "share_of_its_oxygens_on_Si": 0.18, "share_of_its_oxygens_on_Hf": 0.76}}, "Si_O_Si_bridges": 43, "oxygens_on_one_Si": 11, "O_O_bonds": 0}, "structure_from_the_learned_potentials": {"cell_angstrom": [10.5, 10.5, 29.0], "elements": "O Si Si O O Si Si O O Si O O O O O O Si Si O O O O O Si O O O O O Si O O Si Si Si O O O O O Si O Si O O Si O Si O O O O O O Si Si Si O Si O Si O O O O O Si Si Si O O O O O Hf O O O O O Hf O Hf O Hf O O O O Hf O O O O O Hf O Hf Hf O Hf O O Hf Hf O O O O Hf O O Hf O O Hf Hf O Hf Hf O Hf Hf O O O Hf O O O O Hf O Hf O O Hf Hf O O O O O O Ag Ge O O O O O Ge Ag O Ag O Ag O O Ge O Ge", "tags": "100010010110110111110011000011111010011100101100100110011100101100100111222212212121221211222221122221211212112212211212111111212112211222111111111111111111111111", "positions_angstrom": [[1.024, 2.636, 10.952], [0.858, 0.258, 6.703], [0.683, 7.931, 6.355], [0.767, 7.976, 7.985], [3.298, 3.241, 14.632], [5.648, 7.048, 6.61], [1.409, 3.101, 6.768], [4.012, 6.017, 12.831], [6.904, 7.275, 5.558], [4.851, 1.409, 10.514], [7.903, 2.141, 10.912], [8.52, 2.298, 8.231], [3.376, 1.851, 10.114], [6.252, 8.95, 12.444], [2.857, 6.079, 8.075], [5.442, 2.183, 11.863], [0.244, 3.596, 12.022], [6.614, 5.294, 16.183], [9.761, 7.084, 11.18], [1.988, 8.928, 10.19], [10.346, 3.455, 6.51], [1.143, 9.414, 5.821], [10.07, 2.834, 13.258], [9.963, 8.674, 11.368], [4.306, 6.373, 5.954], [8.108, 4.556, 7.009], [7.948, 8.412, 7.642], [8.141, 2.042, 5.758], [8.701, 9.388, 12.047], [7.364, 2.449, 9.395], [0.595, 5.58, 9.36], [9.651, 4.502, 11.222], [3.575, 7.206, 11.8], [8.178, 8.204, 6.021], [5.577, 9.069, 10.974], [1.36, 10.481, 8.226], [1.685, 6.778, 5.827], [4.648, 10.392, 11.028], [6.529, 9.28, 9.683], [0.523, 8.797, 12.599], [8.206, 0.493, 6.311], [6.148, 6.028, 7.758], [7.55, 9.653, 13.092], [6.993, 0.261, 7.406], [0.841, 4.922, 19.962], [1.654, 8.394, 13.624], [1.627, 2.932, 8.355], [8.802, 3.104, 6.834], [10.003, 9.4, 9.919], [5.395, 8.51, 7.339], [6.852, 3.969, 9.26], [7.356, 3.241, 13.402], [2.436, 6.625, 10.838], [9.749, 0.4, 6.825], [2.838, 5.842, 6.481], [2.192, 2.905, 9.852], [9.741, 5.79, 10.23], [4.762, 7.703, 10.843], [6.639, 9.308, 8.074], [1.596, 1.596, 6.135], [7.058, 2.117, 12.31], [2.412, 4.269, 6.195], [1.4, 4.538, 12.706], [5.953, 1.594, 9.348], [9.667, 7.594, 5.832], [8.064, 9.692, 5.316], [2.206, 5.733, 9.522], [0.899, 9.18, 9.076], [7.376, 5.182, 8.326], [8.478, 5.945, 9.233], [7.287, 0.749, 13.168], [2.881, 4.346, 10.036], [4.628, 6.622, 21.872], [4.298, 8.371, 23.683], [3.15, 10.122, 23.257], [7.107, 4.872, 23.637], [7.878, 9.133, 14.58], [9.551, 8.374, 23.68], [7.15, 10.125, 21.678], [5.015, 5.073, 16.159], [0.486, 1.372, 22.151], [1.92, 4.816, 15.932], [5.743, 4.871, 22.159], [8.566, 7.956, 19.434], [3.153, 3.121, 23.255], [1.855, 4.877, 23.633], [2.383, 1.304, 15.767], [7.156, 6.616, 21.676], [6.776, 1.363, 20.162], [7.22, 9.969, 19.529], [4.626, 3.122, 21.864], [4.624, 10.124, 21.873], [9.877, 6.625, 21.868], [1.853, 1.372, 23.623], [9.55, 4.877, 23.684], [2.178, 10.281, 19.676], [9.418, 7.728, 16.456], [8.406, 6.622, 23.26], [5.741, 1.374, 22.162], [9.548, 1.368, 23.679], [8.404, 3.123, 23.266], [1.091, 10.128, 17.704], [1.9, 3.126, 21.671], [2.107, 3.08, 19.515], [2.733, 5.065, 13.946], [7.156, 3.122, 21.679], [3.248, 8.608, 19.526], [9.876, 3.126, 21.875], [3.244, 1.398, 19.607], [10.047, 1.405, 17.878], [9.87, 10.122, 21.862], [7.109, 8.372, 23.629], [0.446, 6.255, 16.018], [1.9, 10.119, 21.67], [1.905, 6.621, 21.671], [4.807, 4.772, 18.297], [7.333, 6.344, 19.642], [4.295, 1.376, 23.683], [2.25, 6.549, 19.536], [3.152, 6.621, 23.258], [6.784, 5.824, 17.743], [4.812, 8.469, 18.13], [10.079, 8.491, 18.371], [5.721, 5.226, 20.1], [3.531, 3.233, 17.633], [0.977, 6.91, 17.865], [0.491, 4.876, 22.156], [7.247, 6.417, 15.182], [1.857, 8.374, 23.628], [1.099, 2.82, 17.632], [0.741, 8.461, 19.999], [8.404, 10.121, 23.259], [7.106, 1.376, 23.638], [8.889, 3.172, 14.847], [6.045, 8.227, 19.937], [4.297, 4.868, 23.678], [0.49, 8.375, 22.152], [5.738, 8.373, 22.159], [7.315, 3.861, 15.961], [8.952, 10.217, 18.349], [0.662, 1.341, 19.908], [8.28, 4.64, 19.912], [9.478, 1.721, 16.02], [3.253, 4.734, 19.677], [3.556, 1.325, 13.371], [2.409, 3.06, 16.297], [3.075, 8.378, 12.86], [3.884, 6.63, 18.193], [9.749, 4.813, 15.675], [3.645, 9.352, 16.731], [8.777, 2.44, 18.805], [7.716, 7.965, 15.844], [5.5, 2.908, 14.863], [5.601, 10.284, 18.511], [5.125, 1.556, 17.433], [6.626, 8.434, 17.074], [9.795, 4.634, 18.233], [1.483, 6.881, 14.344], [6.133, 3.266, 18.539], [2.217, 10.155, 16.274], [1.501, 9.394, 14.893], [7.395, 3.026, 19.738]]}, "structure_after_r2SCAN": {"cell_angstrom": [10.5, 10.5, 29.0], "elements": "O Si Si O O Si Si O O Si O O O O O O Si Si O O O O O Si O O O O O Si O O Si Si Si O O O O O Si O Si O O Si O Si O O O O O O Si Si Si O Si O Si O O O O O Si Si Si O O O O O Hf O O O O O Hf O Hf O Hf O O O O Hf O O O O O Hf O Hf Hf O Hf O O Hf Hf O O O O Hf O O Hf O O Hf Hf O Hf Hf O Hf Hf O O O Hf O O O O Hf O Hf O O Hf Hf O O O O O O Ag Ge O O O O O Ge Ag O Ag O Ag O O Ge O Ge", "tags": "100010010110110111110011000011111010011100101100100110011100101100100111222212212121221211222221122221211212112212211212111111212112211222111111111111111111111111", "positions_angstrom": [[1.051, 2.68, 10.965], [0.858, 0.258, 6.703], [0.683, 7.931, 6.355], [0.767, 7.976, 7.985], [3.384, 3.095, 14.53], [5.648, 7.048, 6.61], [1.409, 3.101, 6.768], [4.187, 6.019, 12.76], [6.904, 7.275, 5.558], [4.884, 1.451, 10.533], [7.956, 2.15, 10.844], [8.52, 2.298, 8.231], [3.373, 1.814, 10.154], [6.648, 8.96, 12.32], [2.857, 6.079, 8.075], [5.492, 2.312, 11.804], [0.398, 3.706, 12.066], [6.452, 5.449, 15.857], [9.781, 7.24, 11.072], [1.485, 9.002, 10.55], [10.346, 3.455, 6.51], [1.143, 9.414, 5.821], [10.205, 2.964, 13.314], [10.278, 8.818, 11.201], [4.306, 6.373, 5.954], [8.108, 4.556, 7.009], [7.948, 8.412, 7.642], [8.141, 2.042, 5.758], [9.114, 9.789, 11.959], [7.358, 2.45, 9.362], [0.642, 5.603, 9.396], [9.791, 4.654, 11.344], [3.702, 7.212, 11.784], [8.178, 8.204, 6.021], [5.738, 9.136, 11.013], [1.36, 10.481, 8.226], [1.685, 6.778, 5.827], [4.774, 10.45, 11.165], [6.557, 9.371, 9.66], [0.456, 8.561, 12.755], [8.206, 0.493, 6.311], [6.148, 6.028, 7.758], [7.888, 9.81, 12.937], [6.993, 0.261, 7.406], [0.797, 4.908, 19.739], [1.716, 8.253, 13.596], [1.627, 2.932, 8.355], [8.802, 3.104, 6.834], [9.883, 9.393, 9.659], [5.395, 8.51, 7.339], [6.852, 3.969, 9.26], [7.425, 3.36, 13.253], [2.596, 6.727, 10.732], [9.749, 0.4, 6.825], [2.838, 5.842, 6.481], [2.209, 2.905, 9.85], [9.778, 5.882, 10.254], [4.883, 7.801, 10.882], [6.639, 9.308, 8.074], [1.596, 1.596, 6.135], [7.106, 2.193, 12.221], [2.412, 4.269, 6.195], [1.672, 4.51, 12.704], [5.94, 1.605, 9.327], [9.667, 7.594, 5.832], [8.064, 9.692, 5.316], [2.247, 5.727, 9.528], [0.899, 9.18, 9.076], [7.376, 5.182, 8.326], [8.502, 5.89, 9.25], [7.331, 0.838, 13.094], [2.924, 4.336, 10.025], [4.603, 6.616, 21.629], [4.273, 8.365, 23.44], [3.125, 10.115, 23.014], [7.082, 4.866, 23.394], [8.145, 9.277, 14.451], [9.526, 8.368, 23.437], [7.125, 10.119, 21.434], [4.845, 5.202, 15.743], [0.461, 1.366, 21.907], [1.891, 4.697, 15.796], [5.718, 4.865, 21.915], [8.532, 7.93, 19.23], [3.128, 3.115, 23.011], [1.83, 4.871, 23.39], [2.066, 1.259, 15.489], [7.131, 6.61, 21.432], [6.716, 1.371, 19.911], [7.183, 9.96, 19.302], [4.601, 3.116, 21.621], [4.599, 10.118, 21.629], [9.852, 6.619, 21.624], [1.828, 1.366, 23.38], [9.525, 4.871, 23.44], [2.195, 10.262, 19.455], [9.412, 7.684, 16.292], [8.381, 6.616, 23.017], [5.716, 1.368, 21.919], [9.523, 1.361, 23.435], [8.379, 3.117, 23.022], [1.049, 10.123, 17.57], [1.875, 3.12, 21.428], [2.082, 3.053, 19.295], [3.025, 5.032, 13.977], [7.131, 3.116, 21.436], [3.249, 8.57, 19.32], [9.851, 3.12, 21.632], [3.233, 1.392, 19.417], [10.008, 1.38, 17.703], [9.845, 10.116, 21.619], [7.084, 8.365, 23.386], [0.504, 6.234, 15.842], [1.875, 10.113, 21.427], [1.88, 6.615, 21.427], [4.731, 4.758, 18.023], [7.246, 6.353, 19.37], [4.27, 1.37, 23.44], [2.231, 6.569, 19.298], [3.127, 6.615, 23.015], [6.538, 5.954, 17.453], [4.816, 8.444, 17.887], [10.041, 8.471, 18.169], [5.649, 5.22, 19.844], [3.542, 3.141, 17.394], [0.99, 6.926, 17.662], [0.466, 4.87, 21.913], [7.138, 6.592, 14.923], [1.832, 8.368, 23.384], [1.08, 2.753, 17.46], [0.729, 8.438, 19.782], [8.379, 10.115, 23.016], [7.082, 1.37, 23.395], [8.86, 3.254, 14.741], [6.011, 8.197, 19.699], [4.272, 4.861, 23.434], [0.465, 8.369, 21.909], [5.714, 8.367, 21.915], [7.201, 4.035, 15.724], [8.926, 10.201, 18.171], [0.662, 1.319, 19.716], [8.209, 4.671, 19.642], [9.294, 1.763, 15.923], [3.207, 4.728, 19.396], [3.315, 1.25, 13.123], [2.362, 2.956, 16.098], [3.134, 8.378, 12.829], [3.818, 6.632, 17.908], [9.703, 4.856, 15.648], [3.673, 9.573, 16.647], [8.807, 2.43, 18.7], [7.764, 8.074, 15.623], [5.565, 2.747, 14.705], [5.5, 10.26, 18.412], [5.249, 1.514, 17.227], [6.666, 8.584, 16.855], [9.756, 4.66, 17.995], [1.717, 6.73, 14.28], [6.142, 3.311, 18.263], [2.159, 10.161, 16.141], [1.511, 9.1, 14.974], [7.364, 3.031, 19.5]]}, "run_times": ["melt and quench of 2 cells with the learned potential PET-MAD, 64 runs (162 atoms): 2,078 to 6,622 s each on 4 vCPUs (AMD EPYC, Intel Xeon).", "r²SCAN relaxation, 127 runs (162 atoms): 109 to 910 s each on 16 vCPUs (AMD EPYC, Intel Xeon).", "HSE06 single point, 3 runs (162 atoms): 580 to 706 s each on 16 vCPUs (AMD EPYC)."]}